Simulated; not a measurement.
{"material": "amorphous Ga₀.₈Si₀.₂O₁.₁₆N₀.₂₉ on GaAs", "family": "amorphous insulators on silicon, germanium and other cubic channels", "design": {"channel": "GaAs", "host": "Ga", "guest": "Si", "share": 0.2, "nitrogen": 0.2}, "what": "one periodic stack of amorphous Ga₀.₈Si₀.₂O₁.₁₆N₀.₂₉ and GaAs(001), with two interfaces", "formula": "Ga100As40N22O83Si13", "method": "A stack is periodic, with two abrupt interfaces on GaAs(001), and has no native oxide, interlayer, hydrogen or fixed charge. Both of the channel's faces end in Ga. The insulator has just enough extra anions to take the electrons of the faces' cut bonds. The insulator was melted and quenched between the faces by the learned potential PET-MAD, with every mass set to 25 u, under restraints that keep the channel whole, its back bonds free of anions, the anions apart and the film unpolarised. Then r²SCAN relaxed it for up to about eight steps at one k-point, with the channel's inner planes held, and lined up the two sides by the potentials at their atoms. The insulator's edges are medians over 6 cells of the glass alone, which PET-MAD quenched and r²SCAN relaxed. They are from PBE0 with 1/ε∞ of exact exchange, in one snapshot of PET-MAD's zero-point and 300 K vibrations. The channel's edges are HSE06's at r²SCAN's lattice, with the valence edge raised as spin–orbit coupling raises r²SCAN's. The code is our DFT code, but for the channel's lattice and spin–orbit shift and the glass's ε∞, which are VASP's.", "check_against_measurements": {"summary": "This method failed its check, against internal photoemission from one group on 12 channels and photoemission from seven groups on silicon. Between channels, a change in the insulator's conduction edge over the channel's valence edge was 0.68 eV off (root mean square), where 0.5 was allowed and predicting no change gives 0.70. A change of insulator was 0.69 eV off for electrons, against 0.64, and 0.87 for holes, against 0.92. Without silica, both were about twice as far off as predicting no change. Against internal photoemission, the conduction edges of insulators other than silica lay 0.5 eV too low on silicon, on average, and 0.5 eV too high on germanium. Barriers for holes were 0.7 eV too high on average, and Al₂O₃'s and HfO₂'s on silicon 0.9 to 2.3 eV too high. Nine of the alloy channels weren't compared, SiGe among them. The channel's gap, which the barrier for electrons subtracts, is unchecked, as are the density, the permittivity and the bonds.", "properties": {}}, "caveats": ["The potential feels no long-range field, and it sets where the ions near the interface end up, and so the interface's dipole. Melting eight pairs again in r²SCAN moved their mean barriers by up to 0.7 eV, and the standard errors leave that out.", "A stack has a gap if r²SCAN gives it over 0.3 eV at its one k-point. The others are averaged in, and the mean is unsound if they are the majority.", "By our own rule, a cell is partly crystallised if its cations' strongest Bragg peak is over half a perfect crystal's. Glassy ones have 0.15 to 0.4 of it, and some lie between.", "The hybrid's gaps of these glasses can miss those of real films by about 2 eV either way. Silica's is 9.9 eV against a measured 8.9 (Afanas'ev and Stesmans, 2000)."], "this_stack": {"electron_barrier_ev": -0.303, "hole_barrier_ev": 3.424, "r2scan_gap_at_one_k_point_ev": 0.689}, "mean_of_all_stacks": {"electron_barrier_ev": 0.278, "hole_barrier_ev": 2.839, "percent_with_a_gap": 100.0}, "partly_crystallised": false, "strongest_bragg_peak_of_the_cations": 0.208, "mean_atom_of_the_channel_faces": {"bonds_to_insulator_anions": 2.062, "bonds_to_insulator_cations": 0.25, "bonds_along_the_face": 0.0, "share_with_under_four_bonds": 0.0}, "largest_force_left_ev_angstrom": 0.116, "quench_ps": 14.4, "structure_from_learned_potential": {"lattice_angstrom": [[11.336, 0.0, 0.0], [0.0, 11.336, 0.0], [0.0, 0.0, 33.567]], "sites_fractional": [["Ga", 0.0207, 0.0138, 0.4236], ["Ga", 0.2273, 0.2673, 0.435], ["Ga", 0.0133, 0.5252, 0.4152], ["Ga", 0.2405, 0.7224, 0.4207], ["Ga", 0.5214, 0.026, 0.422], ["Ga", 0.7453, 0.2411, 0.4206], ["Ga", 0.4799, 0.4528, 0.4209], ["Ga", 0.7972, 0.8119, 0.4285], ["As", 0.1249, 0.3743, 0.3798], ["As", 0.3609, 0.1271, 0.385], ["As", 0.1342, 0.874, 0.382], ["As", 0.3831, 0.6137, 0.3813], ["As", 0.6313, 0.3715, 0.3764], ["As", 0.8811, 0.1228, 0.3802], ["As", 0.6382, 0.8865, 0.3824], ["As", 0.8703, 0.6453, 0.3824], ["Ga", 0.0008, 0.2503, 0.3379], ["Ga", 0.2553, 0.0007, 0.3391], ["Ga", 0.0031, 0.7551, 0.3384], ["Ga", 0.2522, 0.4982, 0.3376], ["Ga", 0.4938, 0.2435, 0.3393], ["Ga", 0.7542, 0.0043, 0.3368], ["Ga", 0.5073, 0.7513, 0.3403], ["Ga", 0.7515, 0.5071, 0.3382], ["As", 0.125, 0.125, 0.2955], ["As", 0.375, 0.375, 0.2955], ["As", 0.125, 0.625, 0.2955], ["As", 0.375, 0.875, 0.2955], ["As", 0.625, 0.125, 0.2955], ["As", 0.875, 0.375, 0.2955], ["As", 0.625, 0.625, 0.2955], ["As", 0.875, 0.875, 0.2955], ["Ga", 0.0, 0.0, 0.2533], ["Ga", 0.25, 0.25, 0.2533], ["Ga", 0.0, 0.5, 0.2533], ["Ga", 0.25, 0.75, 0.2533], ["Ga", 0.5, 0.0, 0.2533], ["Ga", 0.75, 0.25, 0.2533], ["Ga", 0.5, 0.5, 0.2533], ["Ga", 0.75, 0.75, 0.2533], ["As", 0.125, 0.375, 0.2111], ["As", 0.375, 0.125, 0.2111], ["As", 0.125, 0.875, 0.2111], ["As", 0.375, 0.625, 0.2111], ["As", 0.625, 0.375, 0.2111], ["As", 0.875, 0.125, 0.2111], ["As", 0.625, 0.875, 0.2111], ["As", 0.875, 0.625, 0.2111], ["Ga", 0.0, 0.25, 0.1689], ["Ga", 0.25, 0.0, 0.1689], ["Ga", 0.0, 0.75, 0.1689], ["Ga", 0.25, 0.5, 0.1689], ["Ga", 0.5, 0.25, 0.1689], ["Ga", 0.75, 0.0, 0.1689], ["Ga", 0.5, 0.75, 0.1689], ["Ga", 0.75, 0.5, 0.1689], ["As", 0.125, 0.125, 0.1266], ["As", 0.375, 0.375, 0.1266], ["As", 0.125, 0.625, 0.1266], ["As", 0.375, 0.875, 0.1266], ["As", 0.625, 0.125, 0.1266], ["As", 0.875, 0.375, 0.1266], ["As", 0.625, 0.625, 0.1266], ["As", 0.875, 0.875, 0.1266], ["Ga", 0.9967, 0.0006, 0.0833], ["Ga", 0.251, 0.2508, 0.0872], ["Ga", 0.9947, 0.5013, 0.0854], ["Ga", 0.2545, 0.7509, 0.0841], ["Ga", 0.5094, 0.9972, 0.0821], ["Ga", 0.7431, 0.258, 0.0805], ["Ga", 0.5013, 0.5026, 0.0823], ["Ga", 0.7461, 0.7539, 0.0826], ["As", 0.1266, 0.378, 0.0475], ["As", 0.3859, 0.1425, 0.0452], ["As", 0.1344, 0.8806, 0.0421], ["As", 0.3798, 0.6323, 0.0399], ["As", 0.6323, 0.4025, 0.0344], ["As", 0.8713, 0.1272, 0.0402], ["As", 0.6326, 0.8766, 0.0361], ["As", 0.8687, 0.6217, 0.0409], ["Ga", 0.0155, 0.2468, 0.0052], ["Ga", 0.2437, 0.0438, 0.0051], ["Ga", 0.036, 0.713, 0.0088], ["Ga", 0.2475, 0.4988, 0.0043], ["Ga", 0.4716, 0.2996, 0.0013], ["Ga", 0.7798, 0.9928, 0.9907], ["Ga", 0.506, 0.7487, 0.9909], ["Ga", 0.7345, 0.5705, 0.9803], ["Ga", 0.543, 0.6367, 0.7278], ["Ga", 0.1827, 0.3035, 0.7419], ["O", 0.0187, 0.3342, 0.761], ["Ga", 0.526, 0.0783, 0.6993], ["Ga", 0.355, 0.6912, 0.8032], ["Ga", 0.5223, 0.2665, 0.4725], ["Si", 0.4288, 0.8687, 0.8687], ["Ga", 0.9967, 0.5684, 0.9415], ["O", 0.662, 0.8745, 0.6249], ["Ga", 0.8801, 0.3931, 0.4958], ["Ga", 0.2673, 0.5395, 0.7249], ["Ga", 0.1994, 0.9994, 0.5593], ["Si", 0.5017, 0.4501, 0.8447], ["O", 0.9835, 0.1652, 0.6063], ["O", 0.5012, 0.2514, 0.9481], ["O", 0.0582, 0.1051, 0.9017], ["Si", 0.008, 0.0194, 0.8695], ["O", 0.3032, 0.5351, 0.4971], ["Ga", 0.4761, 0.3812, 0.7648], ["O", 0.7796, 0.0355, 0.5884], ["O", 0.9127, 0.5042, 0.6668], ["O", 0.7532, 0.2749, 0.9549], ["Ga", 0.9948, 0.4659, 0.7969], ["Ga", 0.3794, 0.3417, 0.9236], ["Ga", 0.6401, 0.1752, 0.9361], ["O", 0.7845, 0.9198, 0.6926], ["Ga", 0.1459, 0.5666, 0.8546], ["N", 0.6467, 0.0167, 0.8037], ["Si", 0.5456, 0.8288, 0.6508], ["Ga", 0.7549, 0.4515, 0.5704], ["N", 0.9956, 0.871, 0.8869], ["O", 0.8371, 0.7235, 0.6585], ["Ga", 0.0987, 0.2718, 0.5834], ["O", 0.51, 0.9556, 0.4725], ["O", 0.9342, 0.0818, 0.5189], ["Si", 0.2841, 0.8903, 0.9409], ["Ga", 0.1696, 0.4314, 0.6466], ["Ga", 0.6462, 0.7399, 0.9079], ["Ga", 0.516, 0.9101, 0.7816], ["O", 0.0017, 0.8256, 0.7275], ["O", 0.9841, 0.3245, 0.958], ["O", 0.062, 0.427, 0.601], ["O", 0.7504, 0.2802, 0.5657], ["N", 0.8666, 0.816, 0.5456], ["N", 0.2159, 0.7007, 0.8377], ["N", 0.0726, 0.6236, 0.5323], ["Ga", 0.947, 0.9201, 0.5099], ["O", 0.8532, 0.4995, 0.821], ["Si", 0.859, 0.3501, 0.9378], ["Si", 0.5653, 0.2362, 0.6483], ["Ga", 0.8529, 0.8011, 0.8604], ["Ga", 0.8814, 0.2335, 0.759], ["O", 0.5791, 0.4225, 0.4665], ["O", 0.9854, 0.1078, 0.6842], ["Si", 0.0013, 0.8581, 0.9394], ["Ga", 0.8178, 0.9792, 0.7971], ["O", 0.8322, 0.3465, 0.7214], ["O", 0.1142, 0.9116, 0.5129], ["O", 0.4346, 0.5484, 0.8149], ["Ga", 0.6709, 0.3635, 0.7118], ["Ga", 0.1885, 0.1482, 0.9323], ["Ga", 0.1116, 0.5744, 0.5845], ["O", 0.38, 0.8057, 0.9609], ["O", 0.3218, 0.4011, 0.7497], ["Ga", 0.1444, 0.5088, 0.4872], ["Ga", 0.0663, 0.1962, 0.5014], ["O", 0.5481, 0.2342, 0.6001], ["O", 0.4389, 0.4422, 0.8871], ["O", 0.1936, 0.9488, 0.7508], ["O", 0.6462, 0.4853, 0.8502], ["O", 0.9836, 0.4837, 0.4681], ["N", 0.1419, 0.4411, 0.7018], ["O", 0.2945, 0.8746, 0.8902], ["Ga", 0.5029, 0.0315, 0.524], ["Ga", 0.1672, 0.8008, 0.7271], ["Ga", 0.7321, 0.0187, 0.6421], ["N", 0.5147, 0.3231, 0.815], ["Si", 0.8949, 0.6108, 0.6372], ["O", 0.1072, 0.1293, 0.452], ["Ga", 0.152, 0.8327, 0.8593], ["N", 0.6273, 0.6793, 0.9593], ["Ga", 0.8208, 0.5144, 0.8772], ["Ga", 0.9702, 0.4556, 0.7139], ["Ga", 0.6213, 0.533, 0.5043], ["O", 0.1611, 0.1574, 0.5477], ["O", 0.1984, 0.7713, 0.6734], ["Si", 0.3701, 0.6606, 0.498], ["O", 0.2228, 0.2944, 0.6229], ["O", 0.2398, 0.5669, 0.6222], ["O", 0.2432, 0.2787, 0.9093], ["O", 0.9722, 0.5761, 0.755], ["O", 0.7799, 0.6711, 0.8815], ["Ga", 0.6413, 0.0062, 0.8642], ["N", 0.5394, 0.1949, 0.5219], ["O", 0.6653, 0.0318, 0.9561], ["Ga", 0.8691, 0.1576, 0.5626], ["O", 0.7682, 0.7199, 0.7361], ["N", 0.1899, 0.8514, 0.5865], ["Ga", 0.5842, 0.8098, 0.4929], ["O", 0.8628, 0.3406, 0.8871], ["O", 0.5062, 0.7566, 0.8806], ["O", 0.4876, 0.9939, 0.8774], ["O", 0.1303, 0.1506, 0.9859], ["O", 0.1377, 0.6076, 0.439], ["O", 0.9194, 0.9493, 0.9626], ["O", 0.4003, 0.8593, 0.8201], ["Ga", 0.7278, 0.8845, 0.5676], ["O", 0.3297, 0.7274, 0.5401], ["O", 0.2455, 0.6786, 0.7545], ["O", 0.1175, 0.5839, 0.9797], ["O", 0.4492, 0.0351, 0.7501], ["O", 0.5767, 0.2459, 0.7411], ["Ga", 0.2847, 0.1754, 0.6544], ["N", 0.6088, 0.4871, 0.7481], ["O", 0.6778, 0.1588, 0.8807], ["O", 0.8887, 0.0717, 0.8473], ["N", 0.8794, 0.8281, 0.8069], ["O", 0.6161, 0.7317, 0.6829], ["O", 0.6047, 0.1642, 0.4381], ["N", 0.5745, 0.8866, 0.5451], ["O", 0.1607, 0.3328, 0.4822], ["O", 0.0185, 0.5644, 0.8876], ["O", 0.5016, 0.9248, 0.682], ["O", 0.958, 0.7283, 0.9555], ["Si", 0.5994, 0.277, 0.5584], ["O", 0.1775, 0.0665, 0.6334], ["Si", 0.0357, 0.0699, 0.6408], ["N", 0.2945, 0.0314, 0.9518], ["O", 0.9199, 0.9102, 0.453], ["O", 0.4941, 0.7516, 0.7641], ["Ga", 0.8916, 0.6586, 0.532], ["O", 0.3558, 0.4029, 0.9768], ["O", 0.9714, 0.2988, 0.5358], ["N", 0.7695, 0.2691, 0.8014], ["O", 0.2273, 0.1796, 0.7072], ["O", 0.1339, 0.4479, 0.8204], ["O", 0.8121, 0.2807, 0.4672], ["N", 0.9256, 0.0655, 0.7621], ["Si", 0.7558, 0.7756, 0.6928], ["Ga", 0.8077, 0.2222, 0.8546], ["O", 0.1048, 0.9836, 0.8335], ["N", 0.4439, 0.7654, 0.6219], ["O", 0.0186, 0.6694, 0.6197], ["N", 0.8382, 0.502, 0.9397], ["O", 0.3644, 0.9885, 0.5526], ["Ga", 0.934, 0.9754, 0.7113], ["O", 0.9868, 0.9336, 0.6397], ["O", 0.7281, 0.7675, 0.4736], ["Ga", 0.7053, 0.4377, 0.7997], ["O", 0.3898, 0.3234, 0.4432], ["Ga", 0.1634, 0.7713, 0.5376], ["O", 0.7247, 0.8816, 0.8844], ["Ga", 0.0871, 0.0456, 0.7819], ["Ga", 0.3289, 0.683, 0.6498], ["Ga", 0.9081, 0.7286, 0.7637], ["O", 0.1446, 0.8466, 0.9459], ["Ga", 0.2946, 0.0795, 0.7447], ["O", 0.3967, 0.6027, 0.6955], ["Ga", 0.4166, 0.8369, 0.5718], ["N", 0.4378, 0.1845, 0.6682], ["O", 0.5937, 0.4239, 0.5531], ["Ga", 0.0976, 0.8193, 0.6295], ["N", 0.5189, 0.6566, 0.4966], ["O", 0.3177, 0.7569, 0.4664], ["Ga", 0.6116, 0.195, 0.7946], ["N", 0.6639, 0.136, 0.67], ["N", 0.7908, 0.5234, 0.5199], ["O", 0.1979, 0.1682, 0.7802], ["O", 0.8163, 0.5698, 0.5994], ["O", 0.612, 0.3676, 0.6615]]}, "structure_after_r2scan": {"lattice_angstrom": [[11.336, 0.0, 0.0], [0.0, 11.336, 0.0], [0.0, 0.0, 33.567]], "sites_fractional": [["Ga", 0.0122, 0.0046, 0.4237], ["Ga", 0.2221, 0.2599, 0.4345], ["Ga", 0.0082, 0.5195, 0.4148], ["Ga", 0.2351, 0.715, 0.4221], ["Ga", 0.5163, 0.0193, 0.4214], ["Ga", 0.7389, 0.2339, 0.4206], ["Ga", 0.4744, 0.4465, 0.4205], ["Ga", 0.788, 0.8025, 0.428], ["As", 0.1216, 0.3709, 0.3799], ["As", 0.3568, 0.122, 0.3852], ["As", 0.1308, 0.8685, 0.383], ["As", 0.3804, 0.6105, 0.3823], ["As", 0.6276, 0.3679, 0.3766], ["As", 0.8774, 0.1193, 0.3806], ["As", 0.6344, 0.8828, 0.3819], ["As", 0.8662, 0.6408, 0.3824], ["Ga", 0.9978, 0.2472, 0.3378], ["Ga", 0.2506, 0.9968, 0.339], ["Ga", 0.0006, 0.752, 0.3386], ["Ga", 0.2497, 0.4961, 0.3378], ["Ga", 0.4907, 0.2403, 0.3392], ["Ga", 0.7518, 0.0018, 0.3367], ["Ga", 0.5041, 0.7485, 0.3402], ["Ga", 0.7489, 0.5036, 0.3381], ["As", 0.125, 0.125, 0.2955], ["As", 0.375, 0.375, 0.2955], ["As", 0.125, 0.625, 0.2955], ["As", 0.375, 0.875, 0.2955], ["As", 0.625, 0.125, 0.2955], ["As", 0.875, 0.375, 0.2955], ["As", 0.625, 0.625, 0.2955], ["As", 0.875, 0.875, 0.2955], ["Ga", 0.0, 0.0, 0.2533], ["Ga", 0.25, 0.25, 0.2533], ["Ga", 0.0, 0.5, 0.2533], ["Ga", 0.25, 0.75, 0.2533], ["Ga", 0.5, 0.0, 0.2533], ["Ga", 0.75, 0.25, 0.2533], ["Ga", 0.5, 0.5, 0.2533], ["Ga", 0.75, 0.75, 0.2533], ["As", 0.125, 0.375, 0.2111], ["As", 0.375, 0.125, 0.2111], ["As", 0.125, 0.875, 0.2111], ["As", 0.375, 0.625, 0.2111], ["As", 0.625, 0.375, 0.2111], ["As", 0.875, 0.125, 0.2111], ["As", 0.625, 0.875, 0.2111], ["As", 0.875, 0.625, 0.2111], ["Ga", 0.0, 0.25, 0.1689], ["Ga", 0.25, 0.0, 0.1689], ["Ga", 0.0, 0.75, 0.1689], ["Ga", 0.25, 0.5, 0.1689], ["Ga", 0.5, 0.25, 0.1689], ["Ga", 0.75, 0.0, 0.1689], ["Ga", 0.5, 0.75, 0.1689], ["Ga", 0.75, 0.5, 0.1689], ["As", 0.125, 0.125, 0.1266], ["As", 0.375, 0.375, 0.1266], ["As", 0.125, 0.625, 0.1266], ["As", 0.375, 0.875, 0.1266], ["As", 0.625, 0.125, 0.1266], ["As", 0.875, 0.375, 0.1266], ["As", 0.625, 0.625, 0.1266], ["As", 0.875, 0.875, 0.1266], ["Ga", 0.9937, 0.002, 0.0834], ["Ga", 0.2503, 0.2508, 0.0869], ["Ga", 0.9925, 0.5026, 0.0857], ["Ga", 0.2511, 0.7528, 0.0844], ["Ga", 0.5069, 0.9984, 0.0822], ["Ga", 0.7425, 0.2577, 0.0809], ["Ga", 0.4994, 0.5036, 0.0824], ["Ga", 0.7436, 0.7547, 0.0829], ["As", 0.1198, 0.3745, 0.0478], ["As", 0.3816, 0.1404, 0.0437], ["As", 0.1289, 0.8798, 0.0416], ["As", 0.3721, 0.6295, 0.0404], ["As", 0.6262, 0.4001, 0.0336], ["As", 0.8637, 0.1238, 0.0398], ["As", 0.6231, 0.8719, 0.0359], ["As", 0.8617, 0.6185, 0.0411], ["Ga", 0.008, 0.2435, 0.0057], ["Ga", 0.2368, 0.0406, 0.0044], ["Ga", 0.028, 0.7126, 0.0094], ["Ga", 0.239, 0.4958, 0.0052], ["Ga", 0.4622, 0.2999, 0.0004], ["Ga", 0.7648, 0.9884, 0.9915], ["Ga", 0.492, 0.7422, 0.991], ["Ga", 0.719, 0.5614, 0.9822], ["Ga", 0.5226, 0.63, 0.7283], ["Ga", 0.1604, 0.2955, 0.742], ["O", 0.9972, 0.326, 0.7617], ["Ga", 0.5077, 0.0795, 0.7016], ["Ga", 0.3292, 0.6834, 0.8028], ["Ga", 0.5156, 0.2594, 0.4719], ["Si", 0.4087, 0.8576, 0.8687], ["Ga", 0.9837, 0.5597, 0.9457], ["O", 0.6361, 0.8747, 0.6256], ["Ga", 0.87, 0.3855, 0.4948], ["Ga", 0.2457, 0.5321, 0.7246], ["Ga", 0.185, 0.9884, 0.5569], ["Si", 0.47, 0.4407, 0.8421], ["O", 0.971, 0.1552, 0.607], ["O", 0.4897, 0.2517, 0.9468], ["O", 0.0413, 0.0959, 0.9015], ["Si", 0.9873, 0.0113, 0.8697], ["O", 0.2908, 0.525, 0.4998], ["Ga", 0.4537, 0.3728, 0.7639], ["O", 0.7671, 0.0258, 0.5892], ["O", 0.8827, 0.5068, 0.6696], ["O", 0.743, 0.2635, 0.9559], ["Ga", 0.9766, 0.457, 0.7973], ["Ga", 0.3622, 0.3373, 0.9233], ["Ga", 0.6256, 0.1693, 0.9367], ["O", 0.764, 0.9123, 0.6934], ["Ga", 0.1295, 0.5552, 0.8557], ["N", 0.6249, 0.0102, 0.8043], ["Si", 0.5223, 0.8292, 0.6524], ["Ga", 0.7445, 0.4389, 0.5691], ["N", 0.9747, 0.8627, 0.887], ["O", 0.8068, 0.7211, 0.6539], ["Ga", 0.0832, 0.2637, 0.5828], ["O", 0.5016, 0.9467, 0.4719], ["O", 0.9229, 0.0708, 0.5197], ["Si", 0.2671, 0.882, 0.941], ["Ga", 0.1515, 0.4215, 0.6469], ["Ga", 0.6279, 0.7265, 0.9077], ["Ga", 0.4939, 0.9035, 0.7823], ["O", 0.981, 0.8186, 0.7277], ["O", 0.9736, 0.3204, 0.9584], ["O", 0.0432, 0.4183, 0.6026], ["O", 0.7395, 0.2683, 0.566], ["N", 0.8527, 0.807, 0.5453], ["N", 0.1913, 0.6917, 0.8375], ["N", 0.0577, 0.6137, 0.5335], ["Ga", 0.9348, 0.9101, 0.5093], ["O", 0.8373, 0.4913, 0.823], ["Si", 0.8466, 0.342, 0.9389], ["Si", 0.5506, 0.2311, 0.648], ["Ga", 0.8308, 0.7932, 0.8602], ["Ga", 0.8585, 0.2263, 0.7597], ["O", 0.5735, 0.4151, 0.4666], ["O", 0.9668, 0.1072, 0.6857], ["Si", 0.9831, 0.8506, 0.9398], ["Ga", 0.7947, 0.9721, 0.797], ["O", 0.8122, 0.3393, 0.7218], ["O", 0.1023, 0.8991, 0.5119], ["O", 0.4019, 0.5373, 0.8114], ["Ga", 0.6514, 0.3577, 0.7118], ["Ga", 0.1728, 0.14, 0.9318], ["Ga", 0.0922, 0.5661, 0.5859], ["O", 0.3621, 0.7966, 0.961], ["O", 0.2994, 0.393, 0.7485], ["Ga", 0.1348, 0.4981, 0.4872], ["Ga", 0.0578, 0.1883, 0.5009], ["O", 0.5374, 0.2219, 0.6], ["O", 0.4073, 0.4395, 0.8848], ["O", 0.1705, 0.9417, 0.7511], ["O", 0.61, 0.4814, 0.8463], ["O", 0.9759, 0.4731, 0.4675], ["N", 0.1189, 0.4335, 0.702], ["O", 0.2748, 0.8629, 0.8901], ["Ga", 0.4898, 0.022, 0.5231], ["Ga", 0.1458, 0.7943, 0.7272], ["Ga", 0.7109, 0.0144, 0.6418], ["N", 0.481, 0.3101, 0.8142], ["Si", 0.8738, 0.6065, 0.6371], ["O", 0.0978, 0.1192, 0.4524], ["Ga", 0.1301, 0.8243, 0.8599], ["N", 0.6126, 0.6704, 0.9596], ["Ga", 0.8323, 0.5124, 0.8803], ["Ga", 0.9485, 0.4499, 0.7142], ["Ga", 0.6115, 0.5255, 0.5042], ["O", 0.1483, 0.1474, 0.548], ["O", 0.1794, 0.7643, 0.6739], ["Si", 0.3576, 0.6504, 0.5006], ["O", 0.2059, 0.2857, 0.6231], ["O", 0.2212, 0.5589, 0.6234], ["O", 0.2271, 0.2714, 0.9093], ["O", 0.9533, 0.5682, 0.7562], ["O", 0.7625, 0.6595, 0.8807], ["Ga", 0.6206, 0.9986, 0.8648], ["N", 0.5283, 0.1851, 0.5215], ["O", 0.6497, 0.0256, 0.9563], ["Ga", 0.8579, 0.1466, 0.5627], ["O", 0.7529, 0.7044, 0.7332], ["N", 0.1641, 0.8471, 0.5864], ["Ga", 0.5722, 0.8003, 0.492], ["O", 0.8479, 0.333, 0.8881], ["O", 0.4871, 0.7461, 0.8805], ["O", 0.4667, 0.9835, 0.8768], ["O", 0.1221, 0.1473, 0.986], ["O", 0.131, 0.6003, 0.4399], ["O", 0.9029, 0.9434, 0.9628], ["O", 0.3782, 0.8487, 0.8201], ["Ga", 0.7151, 0.8768, 0.5674], ["O", 0.3152, 0.7168, 0.5429], ["O", 0.2226, 0.6714, 0.7544], ["O", 0.1091, 0.5818, 0.9805], ["O", 0.4264, 0.0303, 0.752], ["O", 0.5588, 0.2374, 0.7412], ["Ga", 0.2698, 0.1688, 0.655], ["N", 0.5874, 0.4792, 0.748], ["O", 0.6587, 0.1516, 0.8807], ["O", 0.8686, 0.0654, 0.8475], ["N", 0.8529, 0.8194, 0.8062], ["O", 0.5927, 0.731, 0.684], ["O", 0.5981, 0.1569, 0.4378], ["N", 0.5625, 0.8773, 0.5447], ["O", 0.1535, 0.3229, 0.4822], ["O", 0.0025, 0.5554, 0.89], ["O", 0.4789, 0.9261, 0.6835], ["O", 0.9429, 0.7208, 0.9563], ["Si", 0.588, 0.266, 0.5581], ["O", 0.1624, 0.0569, 0.6375], ["Si", 0.0212, 0.0656, 0.6431], ["N", 0.2811, 0.0239, 0.9504], ["O", 0.9093, 0.9011, 0.4529], ["O", 0.4746, 0.7462, 0.7637], ["Ga", 0.8795, 0.6484, 0.5327], ["O", 0.3448, 0.4008, 0.9763], ["O", 0.9628, 0.2897, 0.5364], ["N", 0.7464, 0.2651, 0.8023], ["O", 0.2132, 0.1744, 0.708], ["O", 0.1127, 0.4361, 0.8223], ["O", 0.8024, 0.2685, 0.4686], ["N", 0.9015, 0.0579, 0.762], ["Si", 0.7348, 0.7689, 0.6916], ["Ga", 0.7881, 0.2173, 0.8552], ["O", 0.0817, 0.9734, 0.833], ["N", 0.4227, 0.764, 0.6232], ["O", 0.0006, 0.6625, 0.6217], ["N", 0.8264, 0.4941, 0.9414], ["O", 0.35, 0.9758, 0.551], ["Ga", 0.9142, 0.9692, 0.7102], ["O", 0.9711, 0.9283, 0.6451], ["O", 0.7141, 0.754, 0.4722], ["Ga", 0.688, 0.4367, 0.801], ["O", 0.3835, 0.3191, 0.4433], ["Ga", 0.1487, 0.7604, 0.5384], ["O", 0.7031, 0.8717, 0.884], ["Ga", 0.0621, 0.0378, 0.782], ["Ga", 0.3096, 0.6764, 0.6499], ["Ga", 0.887, 0.7209, 0.7633], ["O", 0.1268, 0.8401, 0.9458], ["Ga", 0.2715, 0.0722, 0.7463], ["O", 0.3761, 0.5956, 0.696], ["Ga", 0.4093, 0.8275, 0.5712], ["N", 0.4224, 0.1839, 0.6685], ["O", 0.5831, 0.4127, 0.5537], ["Ga", 0.0788, 0.814, 0.6305], ["N", 0.5066, 0.6479, 0.4993], ["O", 0.3059, 0.7477, 0.4693], ["Ga", 0.5876, 0.1896, 0.7959], ["N", 0.6466, 0.131, 0.6708], ["N", 0.7803, 0.5134, 0.5194], ["O", 0.1716, 0.1606, 0.7806], ["O", 0.8074, 0.558, 0.5977], ["O", 0.597, 0.3624, 0.661]]}, "definitions": "The barrier for holes is the channel's valence edge less the insulator's, and that for electrons is the insulator's conduction edge less the channel's. By our own rule, the glass's valence edge passes over one filled level for every 20 anions, which in oxides usually puts it 0.2 to 0.7 eV under the highest, and with nitrogen can put it further. Its conduction edge passes over up to as many empty levels that are spread over fewer than ten atoms.", "run_times": ["r²SCAN and HSE06 on the channel's crystal in our DFT code (8 atoms): 46 s on 16 vCPUs (Intel Xeon).", "melt, quench and vibrations of the glass with PET-MAD, 6 runs (125 atoms): 1,916 to 2,799 s each on 4 vCPUs (AMD EPYC).", "r²SCAN relaxation of the glass in our DFT code, 6 runs (125 atoms): 270 to 774 s each on 16 vCPUs (AMD EPYC, Intel Xeon).", "levels of the glass in our DFT code, once with HSE06 and twice with dielectric-dependent PBE0, 6 runs (125 atoms): 382 to 780 s each on 16 vCPUs (AMD EPYC).", "melt and quench of the insulator on the channel with PET-MAD, 10 runs (258 atoms): 721 to 1,705 s each on 16 vCPUs (AMD EPYC, Intel Xeon).", "r²SCAN relaxation of the stack in our DFT code, 10 runs (258 atoms): 354 to 701 s each on 16 vCPUs (AMD EPYC, Intel Xeon)."]}